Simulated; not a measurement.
{"formula": "Na2OsO4", "space_group": "P-62m", "property": "effective masses", "method": {"name": "r²SCAN without spin–orbit coupling or phonons, as the bare bands' conductivity masses, averaged over each edge's carriers at 300 K", "program": "The DFT code and BoltzTraP2 26.3.1"}, "notes": ["A carrier's mass is the harmonic mean over directions.", "The distance to the next band is the least at one k-point, among the states within 0.1 eV of the edge.", "Spin–orbit coupling on its heavy atoms can change the masses markedly.", "Coordinates of k are in the reciprocal axes of the conventional cell.", "The remaining notes are on the crystal's structure and ground state.", "A real form can lie above another if it is made at high pressure or temperature. DFT can also misrank two forms, as r²SCAN puts rutile above anatase, and hcp Co above bcc."], "caution": "Some of these results are doubtful; see the notes after them.", "structure": {"cell": {"a": 9.495, "c": 3.159}, "sites": [["Na", "1a", 0, 0, 0], ["Na", "2d", "1/3", "2/3", 0.5], ["Na", "3g", 0.3049, 0, 0.5], ["Os", "3f", 0.6703, 0, 0], ["O", "3g", 0.5425, 0, 0.5], ["O", "3g", 0.8064, 0, 0.5], ["O", "6j", 0.2159, 0.4325, 0]], "relaxed_in": "r²SCAN", "starting_structure": "a calculated one from the Materials Project"}, "values": {"electron_mass_mₑ": 14, "electron_masses_by_direction_mₑ": {"in the ab plane": 32, "along c": 6.4}, "electron_density_of_states_mass_mₑ": 13, "effective_density_of_conduction_states_at_300_K_per_cm3": 1.2e+21, "conduction_bottom_at": "L", "distance_to_the_next_conduction_band_eV": 0.0, "hole_mass_mₑ": 1.5, "hole_masses_by_direction_mₑ": {"in the ab plane": 23, "along c": 0.52}, "hole_density_of_states_mass_mₑ": 10, "effective_density_of_valence_states_at_300_K_per_cm3": 8.3e+20, "valence_top_at": "near k = (0, 0, 0.22)", "distance_to_the_next_valence_band_eV": 0.0}, "ground_state": {"method": "r²SCAN", "program": "dft", "energy_above_hull_meV_per_atom": 10, "magnetic_order": "none"}, "notes_on_the_results": {"notes": ["Two bands meet at the valence top.", "The gap of these bands, 0.52 eV, is well under HSE06's with spin–orbit coupling, 1.80, but HSE06 can overstate the gaps of such compounds, so either may be the nearer.", "The remaining notes are on the crystal's structure and ground state.", "The crystal lies 10 meV per atom above another structure of this formula, one built by analogy with a form of Na₂UO₄, in space group Pba2.", "At its size, the gap in r²SCAN is typically 20 to 40% too narrow, by our tests, and can be under half the real one."], "on_the_method": {"known_error": "We have no test on bands as narrow as its electrons', whose masses depend strongly on the functional, and whose real carriers often hop as small polarons."}}, "run_times": {"this_property": ["r²SCAN single point with band energies, 5 runs (21 atoms, 160 k-points): from 9 s (bands at 35 k-points) to 34 s (bands at 320 k-points) on 16 vCPUs (AMD EPYC), summing to 2.0 min.", "r²SCAN single point with band energies (21 atoms, 160 k-points, bands at 1 k-point): 23 s on 4 vCPUs (AMD EPYC).", "BoltzTraP2, band interpolation and Boltzmann transport (21 atoms, 8 bands, 378 irreducible k-points): 6 s on 4 vCPUs (AMD EPYC).", "Together these used 34 vCPU-minutes."]}}